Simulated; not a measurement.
{"property": "hyperfine couplings of a paramagnetic defect, as ESR and ENDOR would see them", "host": "wurtzite AlN", "formula": "AlN", "defect": "Pd on a site of Al", "symbol": "Pd_Al", "charge": 2, "spin_S": "1/2", "method": "Every coupling is calculated by DFT, and not measured, in the plane-wave PAW program VASP 6.6.1 (a patched build), with the tensors as in Szász, Hornos, Marsman and Gali (Phys. Rev. B 88, 075202). Each is under its method's name: the screened hybrid HSE06; DD-PBE0, an unscreened hybrid with a share of 1/ε∞ = 0.236 of exact exchange (with ε∞ from r²SCAN in our DFT code); the meta-GGA r²SCAN; or the GGA PBEsol. With less exact exchange a trapped carrier tends to spread further. The cell has 160 sites, on r²SCAN's lattice from our DFT code, with the Γ point alone, a cutoff of 400 eV and the PAW files Al_GW, N and Pd_sv_GW. The starting structure and the spin came from an earlier search over sites, shapes and spins, in r²SCAN and HSE06 in our DFT code. That state was first relaxed more tightly in HSE06 in that program. HSE06 relaxed it at that spin, aiming at forces under 0.05 eV/Å. Each method was then made self-consistent at that one structure and spin, from HSE06's orbitals. To show the one k-point's error, which is probably smaller in the hybrids, PBEsol was also run on a 2×2×2 Monkhorst–Pack mesh. The contact term includes VASP's perturbative term for the core's polarisation at N and Pd, which VASP finds with a GGA's potential in every method. It leaves out the frozen core's polarisation at Al. No quadrupole coupling is given for Pd, as the field gradient there depends too much on the PAW file or on spin–orbit coupling. The calculation is scalar-relativistic, with no spin–orbit coupling, and so has no g shift and no orbital term. It has no vibrations either. Nuclear spins, moments and abundances are from EasySpin's table, after Stone (IAEA INDC(NDS)-0658 and 0650).", "lab_check": "For transition-metal guests' own nuclei, the method missed its check against 28 measured couplings: HSE06's median error in a coupling's size was 39%, with 8 within 30%. DD-PBE0's was 39%, r²SCAN's 51% and PBEsol's 48%. Even the 16 d³ and d⁵ ions of V to Fe, which have little orbital moment, were all too small in size in HSE06, by 30 to 57%. The 5 d⁷ and d⁸ ions of Co, Ni and Cu, whose orbital term is left out, were all too large, by 15 to 216%. For nuclei other than transition-metal guests' own, the method passed its check against 73 measured couplings of 45 centres: HSE06's median error in a coupling's size was 7%, with 65 within 30%. DD-PBE0's was 7%, r²SCAN's 10% and PBEsol's 19%. HSE06's median error in 16 measured quadrupole couplings' sizes was 8%, and 58 of 71 centres had the point group of their source's model. Signs weren't checked, and many of the measured values were read from abstracts or from others' tables. Another 8 measured centres have no finished calculation.", "known_error": "In tests in HSE06 on a few centres, the largest coupling of the atom with the most spin changed by up to 7% in a cell twice as large (5 centres, in SiC, AlN, Si₃N₄ and HfO₂), by up to 3% with a higher cutoff and finer grids (9 centres), and by under 1% when relaxed further (10). In the first two of those tests, weaker couplings changed by up to 11% and 6%. All of those were at the Γ point. For five more centres in smaller cells of InGaZnO₄, In₂O₃ and ZnO, three of them at a mean-value point, the higher cutoff and finer grids changed none by over 4%. In narrower gaps the spin reaches further, and the errors are larger: for Se⁺ in Si, in PBEsol, 512 sites on a mesh changed the nearest Si's coupling by about 20%, and a weaker one by over a factor of two. Each PAW file was tested on a few small radicals or free ions, against all-electron X2C in PySCF in the same functional, with the coupling's operator by our own code. Each isotope below has VASP's error in a for the worst test with s-like spin, and for the worst with pure p or d spin, whose a comes from polarisation alone, where there was such a test. Those errors are percentages of the all-electron HSE06 value, and a positive one lies on the side away from zero. With p or d spin, much of r²SCAN's and PBEsol's difference from HSE06 in a is this error in the core's treatment, so b and the atoms' spins compare the functionals more fairly. The field gradients weren't tested in that way. Quadrupole couplings of B, Zn, Ga, Ge and In may be somewhat off. Searching 47 defects again, with three times the random moves, found a state that was over 0.1 eV lower at 5 of their 154 stable charges (3%), all in oxides.", "definitions": "Couplings are for H = S·A·I, with the state's whole spin S, and include the sign of the isotope's magnetic moment. The isotropic part a is the contact term. The axial part b is half of the dipolar principal value of largest size, so an axial tensor has a + 2b along its axis and a − b across it. At g = 2, 28.0 MHz splits a line by 1 mT. Vzz is the electric field gradient's principal value of largest size, and η is |Vxx − Vyy|/|Vzz|. In the methods other than HSE06, b and Vzz are from the principal values whose axes lie nearest to HSE06's. An atom's spin is the net spin, in electrons, of all the space that is nearer to it than to any other atom, so a vacancy's is shared among its neighbours. The parts by angular momentum are those within its PAW sphere, which misses much of a diffuse orbital and can take in some of a neighbour's. Places are in Å from the defect's middle. They and the axes are in the Cartesian frame of the primitive cell below. A small v is a vacancy.", "notes": ["Spin lies in the d shell of Pd. Except in high-spin d⁵ and octahedral d³, the missing orbital term can change its couplings by up to a factor of three, or even their sign.", "The quadrupole coupling of Al may be somewhat too small, through its PAW file.", "The energy changes little in HSE06 as the spin is shared otherwise among its atoms, so a real centre may share it otherwise, or show an average."], "structure_in_HSE06": {"in_words": "One Pd lies on a 4-fold site of Al, with 4 N at 1.96 to 2.00 Å.", "atoms_as_element_x_y_z_spin": ["Pd 0.00 0.00 0.00 0.33", "N -1.64 -0.98 -0.45 0.05", "N 1.61 -1.04 -0.45 0.18", "N -0.07 1.94 -0.46 0.32", "N -0.03 -0.02 2.00 0.00"]}, "spin_on_all_atoms_by_element": {"HSE06": {"Al": 0.03, "N": 0.64, "Pd": 0.33}, "DD-PBE0": {"Al": 0.03, "N": 0.63, "Pd": 0.34}, "r²SCAN": {"Al": 0.04, "N": 0.61, "Pd": 0.35}, "PBEsol": {"Al": 0.05, "N": 0.6, "Pd": 0.34}, "PBEsol on the mesh": {"Al": 0.05, "N": 0.6, "Pd": 0.34}}, "isotopes": {"¹⁰⁵Pd": {"I": "5/2", "γ/2π_MHz/T": -1.959, "Q_barn": 0.66, "natural_abundance_percent": 22.33, "tests_on_radicals": {"with pure d spin": {"all_electron_a_in_HSE06_MHz": 134, "VASP's_error_percent": {"HSE06": 2, "r²SCAN": 11, "PBEsol": 0}}}}, "¹⁴N": {"I": "1", "γ/2π_MHz/T": 3.078, "Q_barn": 0.02044, "natural_abundance_percent": 99.632, "tests_on_radicals": {"with s-like spin": {"all_electron_a_in_HSE06_MHz": 127, "VASP's_error_percent": {"HSE06": 2, "r²SCAN": 13, "PBEsol": 5}}, "with pure p spin": {"all_electron_a_in_HSE06_MHz": 26.2, "VASP's_error_percent": {"HSE06": 6, "r²SCAN": 67, "PBEsol": 22}}, "VASP's_error_in_b_in_HSE06_percent": 3}}, "²⁷Al": {"I": "5/2", "γ/2π_MHz/T": 11.103, "Q_barn": 0.1466, "natural_abundance_percent": 100.0, "tests_on_radicals": {"with s-like spin": {"all_electron_a_in_HSE06_MHz": 640, "VASP's_error_percent": {"HSE06": -1, "r²SCAN": -5, "PBEsol": 0}}, "with pure p spin": {"all_electron_a_in_HSE06_MHz": -118, "VASP's_error_percent": {"HSE06": 4, "r²SCAN": 11, "PBEsol": -4}}, "VASP's_error_in_b_in_HSE06_percent": 0}}}, "about_the_shells": "No symmetry was imposed on the runs. The approximate point group has those of the crystal's operations that keep the nearby atoms within 0.07 Å (0.2 Å in a flexible network, if its bonds match), and the main spins and their couplings within 15%, in HSE06 or on a mesh if one was run. Spins and tensors are averaged over it, since the supercell and its k-point often have less symmetry than the defect. Where they split like nuclei by more than that, the group found is too low. A shell is the nuclei of one element that lie about as far from the defect's middle and whose principal values match within about 5% of the largest, by symmetry or by chance. Its values are their mean, and its place, neighbours and axis are those of one of them. Only the defect's own atoms, those with the most spin and the most strongly coupled are given, and none that lies nearly as close to the defect's image in the next cell. The values are for one frozen structure, whose spin can be gathered on fewer atoms than ESR finds. A real centre that hops or tunnels between like distortions shows their average, and one on another of the host's sites may differ.", "approximate_point_group": "C1", "shells": [{"nucleus": "¹⁰⁵Pd", "count": 1, "role": "the defect's own and the one with the most spin in HSE06", "place_Å": "0.00 0.00 0.00", "neighbours": "4 N at 1.96 to 2.00 Å", "spin_on_each_atom": {"HSE06": 0.334, "DD-PBE0": 0.335, "r²SCAN": 0.353, "PBEsol": 0.343, "PBEsol on the mesh": 0.344}, "spin_in_its_sphere_in_HSE06": {"s": -0.002, "p": 0.03, "d": 0.275, "f": 0.001}, "isotropic_a_MHz": {"HSE06": 52.4, "DD-PBE0": 52.6, "r²SCAN": 48.1, "PBEsol": 28.1, "PBEsol on the mesh": 28.0}, "core's_part_of_a_in_HSE06_MHz": 12.1, "axial_b_MHz": {"HSE06": 27.7, "DD-PBE0": 27.7, "r²SCAN": 25.4, "PBEsol": 25.4, "PBEsol on the mesh": 25.8}, "principal_values_in_HSE06_MHz": [108, 48.7, 0.58]}, {"nucleus": "¹⁴N", "count": 1, "place_Å": "-0.07 1.94 -0.46", "from_the_nearest_atom_with_the_most_spin_Å": 2.0, "neighbours": "3 Al at 1.90 to 1.94 Å and 1 Pd at 2.00 Å", "spin_on_each_atom": {"HSE06": 0.318, "DD-PBE0": 0.316, "r²SCAN": 0.277, "PBEsol": 0.24, "PBEsol on the mesh": 0.238}, "spin_in_its_sphere_in_HSE06": {"s": 0.01, "p": 0.214}, "isotropic_a_MHz": {"HSE06": 15.9, "DD-PBE0": 15.6, "r²SCAN": 22.4, "PBEsol": 11.4, "PBEsol on the mesh": 11.6}, "core's_part_of_a_in_HSE06_MHz": -16.1, "axial_b_MHz": {"HSE06": 16.6, "DD-PBE0": 16.5, "r²SCAN": 14.8, "PBEsol": 12.0, "PBEsol on the mesh": 12.0}, "principal_values_in_HSE06_MHz": [49.0, -1.34, -0.04], "axis_of_b_in_HSE06": "-0.15 0.97 -0.19", "quadrupole_coupling_eQVzz/h_MHz": {"HSE06": 3.52, "DD-PBE0": 3.5, "r²SCAN": 3.16, "PBEsol": 2.85, "PBEsol on the mesh": 2.89}, "η_in_HSE06": 0.3}, {"nucleus": "¹⁴N", "count": 1, "place_Å": "1.61 -1.04 -0.45", "from_the_nearest_atom_with_the_most_spin_Å": 1.97, "neighbours": "3 Al at 1.90 to 1.96 Å and 1 Pd at 1.97 Å", "spin_on_each_atom": {"HSE06": 0.185, "DD-PBE0": 0.183, "r²SCAN": 0.174, "PBEsol": 0.164, "PBEsol on the mesh": 0.17}, "spin_in_its_sphere_in_HSE06": {"s": 0.005, "p": 0.124}, "isotropic_a_MHz": {"HSE06": 8.51, "DD-PBE0": 8.28, "r²SCAN": 14.0, "PBEsol": 7.4, "PBEsol on the mesh": 8.17}, "core's_part_of_a_in_HSE06_MHz": -9.45, "axial_b_MHz": {"HSE06": 11.0, "DD-PBE0": 11.0, "r²SCAN": 10.4, "PBEsol": 8.84, "PBEsol on the mesh": 9.08}, "principal_values_in_HSE06_MHz": [30.6, -4.28, -0.79], "axis_of_b_in_HSE06": "-0.56 0.82 0.15", "quadrupole_coupling_eQVzz/h_MHz": {"HSE06": 4.68, "DD-PBE0": 4.66, "r²SCAN": 4.16, "PBEsol": 3.71, "PBEsol on the mesh": 3.66}, "η_in_HSE06": 0.18}, {"nucleus": "²⁷Al", "count": 1, "place_Å": "-1.58 -2.80 0.19", "from_the_nearest_atom_with_the_most_spin_Å": 3.22, "neighbours": "4 N at 1.86 to 1.94 Å", "spin_on_each_atom": {"HSE06": 0.006, "DD-PBE0": 0.006, "r²SCAN": 0.007, "PBEsol": 0.009, "PBEsol on the mesh": 0.008}, "spin_in_its_sphere_in_HSE06": {"s": 0.001, "p": 0.002, "d": 0.002}, "isotropic_a_MHz": {"HSE06": 9.17, "DD-PBE0": 9.43, "r²SCAN": 10.9, "PBEsol": 12.4, "PBEsol on the mesh": 12.2}, "axial_b_MHz": {"HSE06": 1.36, "DD-PBE0": 1.38, "r²SCAN": 1.48, "PBEsol": 1.63, "PBEsol on the mesh": 1.65}, "principal_values_in_HSE06_MHz": [11.9, 7.94, 7.68], "axis_of_b_in_HSE06": "0.01 0.90 -0.43", "quadrupole_coupling_eQVzz/h_MHz": {"HSE06": 6.76, "DD-PBE0": 6.76, "r²SCAN": 6.26, "PBEsol": 6.14, "PBEsol on the mesh": 6.13}, "η_in_HSE06": 0.4}, {"nucleus": "²⁷Al", "count": 1, "place_Å": "1.57 2.72 0.18", "from_the_nearest_atom_with_the_most_spin_Å": 3.15, "neighbours": "4 N at 1.86 to 1.93 Å", "spin_on_each_atom": {"HSE06": 0.001, "DD-PBE0": 0.001, "r²SCAN": 0.001, "PBEsol": 0.003, "PBEsol on the mesh": 0.002}, "spin_in_its_sphere_in_HSE06": {"s": -0.001, "p": -0.002, "d": 0.002}, "isotropic_a_MHz": {"HSE06": -10.7, "DD-PBE0": -10.6, "r²SCAN": -9.91, "PBEsol": -6.46, "PBEsol on the mesh": -6.15}, "axial_b_MHz": {"HSE06": 0.38, "DD-PBE0": 0.38, "r²SCAN": 0.29, "PBEsol": 0.36, "PBEsol on the mesh": 0.36}, "principal_values_in_HSE06_MHz": [-11.2, -10.9, -9.91], "axis_of_b_in_HSE06": "0.80 0.55 0.23", "quadrupole_coupling_eQVzz/h_MHz": {"HSE06": 6.22, "DD-PBE0": 6.22, "r²SCAN": 5.88, "PBEsol": 5.87, "PBEsol on the mesh": 5.93}, "η_in_HSE06": 0.51}, {"nucleus": "²⁷Al", "count": 1, "caution": "Some of these results are doubtful; see the notes after them.", "place_Å": "-1.67 2.74 0.19", "from_the_nearest_atom_with_the_most_spin_Å": 3.21, "neighbours": "4 N at 1.86 to 1.90 Å", "spin_on_each_atom": {"HSE06": 0.006, "DD-PBE0": 0.007, "r²SCAN": 0.006, "PBEsol": 0.009, "PBEsol on the mesh": 0.009}, "spin_in_its_sphere_in_HSE06": {"s": -0.001, "d": 0.004}, "isotropic_a_MHz": {"HSE06": -9.91, "DD-PBE0": -9.61, "r²SCAN": -8.15, "PBEsol": -3.61, "PBEsol on the mesh": -1.5}, "axial_b_MHz": {"HSE06": 1.26, "DD-PBE0": 1.26, "r²SCAN": 1.16, "PBEsol": 1.27, "PBEsol on the mesh": 1.33}, "principal_values_in_HSE06_MHz": [-11.2, -11.1, -7.4], "axis_of_b_in_HSE06": "0.88 -0.28 -0.39", "quadrupole_coupling_eQVzz/h_MHz": {"HSE06": 5.35, "DD-PBE0": 5.36, "r²SCAN": 4.99, "PBEsol": 4.93, "PBEsol on the mesh": 4.93}, "η_in_HSE06": 0.54, "notes_on_the_results": {"caution": ["Between the one k-point and the mesh, PBEsol differs by over a third in this shell's largest hyperfine coupling, so every method is rough there."]}}, {"nucleus": "¹⁴N", "count": 1, "place_Å": "-1.64 -0.98 -0.45", "from_the_nearest_atom_with_the_most_spin_Å": 1.96, "neighbours": "3 Al at 1.94 to 1.96 Å and 1 Pd at 1.96 Å", "spin_on_each_atom": {"HSE06": 0.054, "DD-PBE0": 0.054, "r²SCAN": 0.063, "PBEsol": 0.073, "PBEsol on the mesh": 0.069}, "spin_in_its_sphere_in_HSE06": {"s": 0.001, "p": 0.036}, "isotropic_a_MHz": {"HSE06": 1.86, "DD-PBE0": 1.83, "r²SCAN": 4.0, "PBEsol": 1.44, "PBEsol on the mesh": 1.15}, "core's_part_of_a_in_HSE06_MHz": -2.9, "axial_b_MHz": {"HSE06": 4.27, "DD-PBE0": 4.3, "r²SCAN": 4.3, "PBEsol": 4.25, "PBEsol on the mesh": 4.0}, "principal_values_in_HSE06_MHz": [10.4, -3.53, -1.29], "axis_of_b_in_HSE06": "-0.04 1.00 0.09", "quadrupole_coupling_eQVzz/h_MHz": {"HSE06": 6.01, "DD-PBE0": 5.98, "r²SCAN": 5.44, "PBEsol": 4.88, "PBEsol on the mesh": 4.95}, "η_in_HSE06": 0.07}, {"nucleus": "²⁷Al", "count": 1, "place_Å": "-0.04 1.82 -2.40", "from_the_nearest_atom_with_the_most_spin_Å": 3.01, "neighbours": "4 N at 1.86 to 1.94 Å", "spin_on_each_atom": {"HSE06": 0.001, "DD-PBE0": 0.001, "r²SCAN": 0.0, "PBEsol": 0.002, "PBEsol on the mesh": 0.002}, "spin_in_its_sphere_in_HSE06": {"s": -0.001, "p": -0.002, "d": 0.001}, "isotropic_a_MHz": {"HSE06": -8.52, "DD-PBE0": -8.46, "r²SCAN": -7.74, "PBEsol": -5.21, "PBEsol on the mesh": -5.25}, "axial_b_MHz": {"HSE06": 0.31, "DD-PBE0": 0.31, "r²SCAN": 0.28, "PBEsol": 0.34, "PBEsol on the mesh": 0.33}, "principal_values_in_HSE06_MHz": [-9.07, -8.59, -7.9], "axis_of_b_in_HSE06": "0.03 -0.24 0.97", "quadrupole_coupling_eQVzz/h_MHz": {"HSE06": 7.81, "DD-PBE0": 7.81, "r²SCAN": 7.39, "PBEsol": 7.27, "PBEsol on the mesh": 7.3}, "η_in_HSE06": 0.64}], "agreement_between_methods": {"about": "Each is against HSE06. The overlap is 1 − Σ|s − s′|/Σ(|s| + |s′|) over all atoms, and is 1 where their spins are the same. The counts and the mean are over the shells above that have a principal value of 5 MHz or more in HSE06, and the mean is of the changes' sizes, in the principal value whose axis lies nearest to that of HSE06's largest. DD-PBE0 has nearly HSE06's share of exact exchange in this host, so their agreement is little test.", "DD-PBE0": {"overlap_of_the_atoms'_spins": 1.0, "shells_with_the_same_sign_of_a": "8 of 8", "same_strongest_shell": true, "mean_change_in_the_largest_principal_value_percent": 1}, "r²SCAN": {"overlap_of_the_atoms'_spins": 0.94, "shells_with_the_same_sign_of_a": "8 of 8", "same_strongest_shell": true, "mean_change_in_the_largest_principal_value_percent": 12}, "PBEsol": {"overlap_of_the_atoms'_spins": 0.9, "shells_with_the_same_sign_of_a": "8 of 8", "same_strongest_shell": true, "mean_change_in_the_largest_principal_value_percent": 29}}, "host_crystal": {"space_group": "P6_3mc", "primitive_cell_Å": ["3.1071 0.0000 0.0000", "-1.5536 2.6908 0.0000", "0.0000 0.0000 4.9789"], "supercell_matrix": [[-4, 0, 0], [1, -2, 2], [2, 5, 0]], "nearest_image_Å": 12.4}, "run_times": ["a rough start in PBEsol or PBEsol+U, an HSE06 relaxation, and the couplings in HSE06 and then in the three other methods, and in PBEsol on a mesh, in VASP (160 atoms): 5,572 s on 16 vCPUs (AMD EPYC)."]}